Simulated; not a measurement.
{"formula": "AgAuI2Cl2", "space_group": "C2/c", "property": "Bader charges", "method": {"name": "r²SCAN+rVV10, with Bader's analysis of the density", "program": "our DFT code", "known_error": "In our tests on over 100 crystals, our DFT code's and VASP's mean charges of an element differed by 0.01 e in the median, and by about 0.3 e at most, in perchlorates, where our DFT code's match a calculation with all the electrons."}, "notes": ["A Bader charge is not an oxidation state: in a salt it's usually smaller, and in an alloy it also counts how the atoms share the space.", "Our own script averages the atoms' charges, and gives any maximum of the density on a bond between two like atoms of a non-metal or metalloid to those atoms.", "The values leave out spin–orbit coupling.", "The remaining notes are on the crystal's structure and ground state.", "r²SCAN+rVV10 puts Cu's and Ag's filled d levels too high, so such a compound's gap is typically 1 to 2 eV too narrow, and can close."], "values": {"mean_charges_e": {"Ag": 0.51, "Au": 0.46, "I": -0.06, "Cl": -0.42}, "mean_basin_volumes_Å3": {"Ag": 21.5, "Au": 21.0, "I": 38.2, "Cl": 28.9}}, "structure": {"cell": {"a": 13.252, "b": 4.388, "c": 13.389, "beta": 114.53}, "sites": [["Ag", "4e", 0, 0.4456, 0.25], ["Au", "4a", 0, 0, 0], ["I", "8f", 0.1433, 0.3597, 0.6551], ["Cl", "8f", 0.1124, 0.0243, 0.4057]], "relaxed_in": "r²SCAN+rVV10", "starting_structure": "a calculated one, made by putting other elements into a structure from the Materials Project or the Crystallography Open Database and relaxing it with the learned potential PET-OMat"}, "ground_state": {"method": "r²SCAN+rVV10", "program": "our DFT code", "energy_above_hull_meV_per_atom": 5, "magnetic_order": "none"}, "run_times": {"this_property": ["Our DFT code, r²SCAN+rVV10 single point with Bader charges (12 atoms, 135 k-points): 12 s on 16 vCPUs (AMD EPYC)."]}}